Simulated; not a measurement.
{"formula": "Bi2O2S", "space_group": "Pnnm", "property": "a calculation that gave no result", "of": {"calculation": "a search for hops in a learned potential", "settings": {"ion": "O", "by": "vacancy"}}, "method": {"name": "a search for hops in a learned potential, for the crystal as relaxed in r²SCAN", "program": "UPET 0.3.1, and the DFT code"}, "notes": ["The remaining notes are on the crystal's structure and ground state.", "Without spin–orbit coupling, the gap in r²SCAN of a compound of Pb, Bi or Po can be far wider than the real one, as it is in PbTe and Bi₂Te₃.", "With spin–orbit coupling a gap in r²SCAN is usually too narrow, so it needn't be nearer the real one than the gap without."], "structure": {"cell": {"a": 3.92, "b": 11.965, "c": 3.849}, "sites": [["Bi", "4g", 0.1111, 0.3556, 0], ["O", "4g", 0.4232, 0.7486, 0], ["S", "2a", 0, 0, 0]], "relaxed_in": "r²SCAN", "starting_structure": "a calculated one from the Materials Project"}, "ground_state": {"method": "r²SCAN", "program": "dft", "energy_above_hull_meV_per_atom": 0, "magnetic_order": "none"}, "notes_on_the_results": {"notes": ["No barrier is given for O by vacancies in all three directions, since the search in the learned potential failed to reach the saddle of a hop that may decide the barrier, and a second search, in PET-OMat, gave no sound path either. So DFT had no sound path to calculate. The search ran in the learned potential PET-MAD, in a supercell of 80 atoms that repeats every 11.0 Å, with the crystal's lattice held. The vacancy and its saddles were then relaxed again in a cell of 320 atoms (19.5 Å), whose energies are given. The potential has no notion of charge. Energies are counted from the vacancy's lowest form. The lowest hops are one of 2.75 Å along ⟨101⟩, with its saddle at 0.54 eV; one of 3.85 Å along c, at 2.79 eV; one of 3.92 Å along a, at 3.06 eV. Of 5 candidate hops, 3 were followed to a saddle. Halfway along, and roughly relaxed by the potential in the smaller cell, one hop whose saddle wasn't reached lies at 3.27 eV. The search broke down there, so that is no result. Every barrier, place, length and energy here, but the perfect crystal's, comes from structures that the learned potential relaxed and DFT didn't. Fixed settings of the search for hops, unless a run says otherwise: BFGS relaxes the defect's forms to 0.015 eV/Å or for 150 steps, whichever comes first. A band starts with 5 to 9 images between its ends, and has springs of 1 eV/Å² and the improved tangent. FIRE moves it to 0.3 eV/Å or for 25 steps, and then, with its top image climbing and looser limits for the others, to 0.04 eV/Å or for 80 steps. A band that passes a resting place is split there. A top image that hasn't settled is then moved on its own, by BFGS. A hop is given up if its ends relax to other places, if over 0.12 eV/Å is left on its top image, or if an atom jumps over 2.2 Å between images. In a larger cell BFGS relaxes each form and saddle to 0.01 eV/Å or for 110 steps, with a saddle kept from moving along its band. Any band still running 120 minutes into the search is stopped, and so is any relaxation at 180 minutes. In the supercell the potential has 0.55 eV for the saddle that limits its own easiest path, and on the same structures, with no atom moved, a second potential, PET-OMat, has 0.64 eV."]}, "run_times": {"this_calculation": ["The learned potential PET-MAD, relaxations and nudged elastic bands for a vacancy's hops (79 atoms, at least 3 paths, minima and saddles relaxed again with 319 atoms): 12 min on 16 vCPUs (AMD EPYC).", "The learned potential PET-OMat, relaxations and nudged elastic bands for a vacancy's hops (79 atoms, at least 3 paths, minima and saddles relaxed again with 319 atoms): 21 min on 16 vCPUs (AMD EPYC).", "Together these used 8.8 vCPU-hours."]}}